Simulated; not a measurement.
{"formula": "Mn3VO6", "space_group": "Cmc2_1", "property": "band gap", "method": {"name": "HSE06, without phonons or spin–orbit coupling", "program": "dft", "known_error": "In our tests on 44 magnetic insulators of 3d metals, HSE06 missed the measured gap, mostly an edge of absorption, by 0.7 eV on average, and was usually too wide."}, "notes": ["HSE06's band edges were sought on its k-mesh, at points where the ground state's bands lie at or near their edges, and where its own levels pointed to a narrower gap. So a place that symmetry doesn't fix is usually taken from those bands, and is only rough.", "Excitations within a partly filled d shell can absorb light far below this gap.", "Coordinates of k are in the reciprocal axes of the conventional cell.", "The remaining notes are on the crystal's structure and ground state.", "r²SCAN+U can choose the wrong magnetic order, or give one to a crystal that really has none."], "structure": {"cell": {"a": 8.539, "b": 10.098, "c": 5.384}, "sites": [["Mn", "4a", 0, 0.0455, 0], ["Mn", "8b", 0.2032, 0.3765, 0.0528], ["V", "4a", 0, 0.3324, 0.5713], ["O", "4a", 0, 0.263, 0.8683], ["O", "4a", 0, 0.4996, 0.1143], ["O", "8b", 0.1505, 0.0083, 0.2565], ["O", "8b", 0.163, 0.2826, 0.4129]], "relaxed_in": "r²SCAN+U (U = 1.7 eV on Mn and 1 eV on V)", "starting_structure": "a calculated one from the Alexandria database"}, "values": {"band_gap_eV": 2.97, "gap_type": "indirect", "valence_top_at": "near k = (0, 1, 0.3)", "conduction_bottom_at": "near k = (0.4, 0.1, 0.5)", "least_direct_gap_eV": 3.04, "least_direct_gap_at": "zone-boundary point k = (0, 1, 0.5)", "sizes_of_the_largest_moments_within_atomic_spheres_μB": {"Mn": 4.18}}, "ground_state": {"method": "r²SCAN+U", "program": "dft", "energy_above_hull_meV_per_atom": 44, "band_gap_eV": 1.75, "magnetic_order": "antiferromagnetic"}, "run_times": {"this_property": ["HSE06 single point with band energies (20 atoms, 32 k-points, bands at 2 k-points, spin-polarised): 63 s on 16 vCPUs (AMD EPYC)."]}}